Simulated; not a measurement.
{"formula": "CaPdGe", "space_group": "Pnma", "property": "Bader charges", "method": {"name": "r²SCAN, with Bader's analysis of the density", "program": "our DFT code", "known_error": "In our tests on over 100 crystals, our DFT code's and VASP's mean charges of an element differed by 0.01 e in the median, and by about 0.3 e at most, in perchlorates, where our DFT code's match a calculation with all the electrons."}, "notes": ["A Bader charge is not an oxidation state: in a salt it's usually smaller, and in an alloy it also counts how the atoms share the space.", "Our own script averages the atoms' charges, and gives any maximum of the density on a bond between two like atoms of a non-metal or metalloid to those atoms.", "Electrons between the atoms, as in an electride, count as an atom's unless the density has a maximum there."], "structure": {"cell": {"a": 7.17, "b": 4.45, "c": 7.458}, "sites": [["Ca", "4c", 0.0077, 0.25, 0.1979], ["Pd", "4c", 0.3097, 0.25, 0.9116], ["Ge", "4c", 0.1866, 0.25, 0.5856]], "relaxed_in": "r²SCAN", "starting_structure": "a calculated one from the Open Quantum Materials Database"}, "values": {"mean_charges_e": {"Ca": 1.39, "Pd": -0.95, "Ge": -0.44}, "mean_basin_volumes_Å3": {"Ca": 13.4, "Pd": 23.9, "Ge": 22.1}}, "ground_state": {"method": "r²SCAN", "program": "our DFT code", "energy_above_hull_meV_per_atom": 27, "magnetic_order": "none"}, "notes_on_the_results": {"notes": ["The remaining notes are on the crystal's structure and ground state.", "The crystal lies 27 meV per atom above another structure of this formula, one from OQMD in space group Imm2."]}, "run_times": {"this_property": ["Our DFT code, r²SCAN single point with Bader charges (12 atoms, 400 k-points): 14 s on 16 vCPUs (Intel Xeon)."]}}